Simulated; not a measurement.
{"material": "amorphous Hf₀.₈Al₀.₂O₁.₆₃N₀.₁₈ on 4H-SiC", "family": "amorphous insulators on GaN and silicon carbide", "design": {"channel": "4H-SiC", "host": "Hf", "guest": "Al", "share": 0.2, "nitrogen": 0.1}, "what": "one cell of amorphous Hf₀.₈Al₀.₂O₁.₆₃N₀.₁₈", "formula": "Al7Hf30N7O60", "method": "Quenched from the melt with the learned potential PET-MAD, which also gave the vibrations, and relaxed with its cell in r²SCAN (our DFT code). The gap with vibrations is from one snapshot, so its difference from the gap at rest is noisy. A gap is at Γ. It passes over one filled level for every 20 anions, and up to as many empty ones that are spread over fewer than ten atoms. The optical permittivity is from r²SCAN in VASP.", "check_against_measurements": {"summary": "Barriers for holes were compared with 18 photoemission values from three groups, mostly of simple oxides on GaN. A change of insulator within one group's values was 0.63 eV off, against 1.03 eV for predicting no change, but among the metal oxides alone it was hardly better than predicting no change. Barriers for electrons failed the same check (1.6 eV off, no better than no change), and oxynitrides, the interface's own dipole and the other properties are unchecked.", "properties": {"barrier for holes": {"bar": "missed, with an error in a change of 0.63 eV, where 0.5 was allowed and predicting no change gives 1.03", "least_change_taken_as_resolved": "0.65 eV"}}, "failed": {"barrier for electrons": "an error in a change of 1.63 eV, against a bar of 0.50 and 1.60 for predicting no change"}}, "known_limit": "Against 12 measured cases on GaN and SiC, ten of this method's conduction edges were within about 0.8 eV, as often high as low. MgO's was about 3 eV too low, and that of an oxide of Al and Ti 1.5 eV too high. So a change in the barrier for electrons between insulators was no better than predicting none.", "caveats": ["By our own rule, a cell is partly crystallised if its cations' strongest Bragg peak is over half a perfect crystal's. Glassy ones have 0.15 to 0.4 of it, and some lie between.", "The hybrid's gaps of these glasses can miss those of real films by about 2 eV either way. Silica's is 9.9 eV against a measured 8.9 (Afanas'ev and Stesmans, 2000), and MgO's barriers on GaN are 2.3 eV for holes and 0.1 for electrons, against a measured 1.2 and 2.8 (Supardan and colleagues, 2019)."], "quench_ps": 13.8, "partly_crystallised": false, "density_g_cm3": 7.782, "optical_permittivity_zz": 3.971, "gap_ev": {"r2scan": 3.697, "hse06": 4.6, "dielectric_dependent_pbe0": 5.367, "dielectric_dependent_pbe0_with_vibrations": 5.227}, "cations": {"Al": {"anions_around": 4.286, "median_bond_angstrom": 1.817}, "Hf": {"anions_around": 6.267, "median_bond_angstrom": 2.116}}, "largest_force_left_ev_angstrom": 0.051, "structure_from_learned_potential": {"lattice_angstrom": [[11.203, 0.0, 0.0], [0.0, 11.203, 0.0], [0.0, 0.0, 11.203]], "sites_fractional": [["O", 0.8529, 0.9085, 0.8593], ["Hf", 0.7086, 0.2167, 0.1274], ["Hf", 0.7335, 0.0571, 0.8159], ["O", 0.0334, 0.883, 0.4771], ["Al", 0.0153, 0.6242, 0.0474], ["O", 0.8788, 0.6527, 0.7657], ["O", 0.7598, 0.2659, 0.4956], ["Al", 0.9602, 0.8589, 0.1846], ["O", 0.7554, 0.3632, 0.9929], ["O", 0.6822, 0.1899, 0.6987], ["Hf", 0.2823, 0.2779, 0.2669], ["O", 0.4195, 0.0257, 0.7435], ["N", 0.911, 0.149, 0.7684], ["O", 0.0655, 0.8961, 0.7246], ["Hf", 0.0347, 0.5371, 0.7339], ["Hf", 0.5275, 0.6993, 0.0986], ["O", 0.5275, 0.1139, 0.4986], ["O", 0.5455, 0.2667, 0.0778], ["Hf", 0.1637, 0.9608, 0.3751], ["O", 0.5881, 0.8854, 0.3492], ["O", 0.8729, 0.3907, 0.8094], ["Hf", 0.9082, 0.2596, 0.9287], ["O", 0.9991, 0.657, 0.5748], ["O", 0.0058, 0.2197, 0.5574], ["N", 0.4036, 0.7539, 0.2245], ["O", 0.3845, 0.9483, 0.0249], ["O", 0.7787, 0.135, 0.9696], ["O", 0.2381, 0.7915, 0.4562], ["O", 0.3002, 0.4763, 0.9223], ["O", 0.4942, 0.3069, 0.6433], ["Hf", 0.1818, 0.2767, 0.5841], ["Hf", 0.2542, 0.6457, 0.8741], ["Hf", 0.0774, 0.136, 0.1058], ["O", 0.0784, 0.2883, 0.9785], ["O", 0.9086, 0.2301, 0.1286], ["O", 0.7378, 0.1291, 0.3005], ["O", 0.1048, 0.0614, 0.9433], ["Hf", 0.6923, 0.7273, 0.3668], ["O", 0.3079, 0.1942, 0.6744], ["Hf", 0.0274, 0.9093, 0.9255], ["O", 0.6647, 0.6734, 0.7101], ["O", 0.139, 0.4012, 0.6928], ["O", 0.122, 0.8586, 0.2268], ["O", 0.6853, 0.6686, 0.1993], ["O", 0.9161, 0.3386, 0.3625], ["Hf", 0.1657, 0.4346, 0.0492], ["Al", 0.9518, 0.365, 0.2136], ["O", 0.1818, 0.0555, 0.5424], ["Hf", 0.5036, 0.7228, 0.6513], ["Hf", 0.8931, 0.1623, 0.3924], ["Hf", 0.4285, 0.1174, 0.0801], ["O", 0.5408, 0.6925, 0.4623], ["Hf", 0.7547, 0.511, 0.1191], ["Hf", 0.1232, 0.7732, 0.5969], ["N", 0.3208, 0.4019, 0.1495], ["Hf", 0.5701, 0.0606, 0.3217], ["O", 0.5438, 0.3772, 0.8558], ["O", 0.1082, 0.3163, 0.2028], ["Hf", 0.7468, 0.7607, 0.8489], ["Hf", 0.6996, 0.4595, 0.8463], ["N", 0.8625, 0.0316, 0.5238], ["N", 0.727, 0.3752, 0.2288], ["O", 0.6039, 0.8033, 0.973], ["O", 0.1634, 0.6224, 0.1219], ["Hf", 0.3717, 0.044, 0.5726], ["Hf", 0.4135, 0.8088, 0.3946], ["O", 0.0443, 0.0869, 0.3125], ["O", 0.3746, 0.6903, 0.0037], ["Al", 0.5394, 0.4477, 0.5947], ["O", 0.4467, 0.5611, 0.6396], ["O", 0.3474, 0.9845, 0.3819], ["Hf", 0.9997, 0.0479, 0.6383], ["Al", 0.7323, 0.3991, 0.3893], ["O", 0.2492, 0.1255, 0.1589], ["Al", 0.6077, 0.2389, 0.5538], ["Hf", 0.4795, 0.912, 0.8766], ["Hf", 0.4583, 0.2083, 0.7939], ["O", 0.1886, 0.648, 0.7068], ["O", 0.5604, 0.0863, 0.8982], ["O", 0.4377, 0.1744, 0.2658], ["O", 0.694, 0.4541, 0.6607], ["Hf", 0.2569, 0.7751, 0.1198], ["O", 0.5908, 0.0562, 0.1442], ["O", 0.1735, 0.8007, 0.9493], ["Hf", 0.8136, 0.6052, 0.5975], ["O", 0.9508, 0.766, 0.0555], ["N", 0.9407, 0.5017, 0.1248], ["O", 0.9678, 0.9863, 0.0956], ["O", 0.8566, 0.8414, 0.3034], ["Al", 0.8785, 0.8861, 0.455], ["O", 0.9172, 0.4554, 0.6036], ["O", 0.3665, 0.2297, 0.943], ["O", 0.7547, 0.5586, 0.4247], ["O", 0.4004, 0.7681, 0.7907], ["Hf", 0.8537, 0.2926, 0.6511], ["O", 0.5572, 0.5265, 0.0679], ["O", 0.7371, 0.6026, 0.946], ["Hf", 0.4424, 0.4006, 0.0154], ["O", 0.2571, 0.3207, 0.4361], ["O", 0.7879, 0.7741, 0.5167], ["O", 0.5846, 0.3822, 0.4578], ["O", 0.6403, 0.8993, 0.7709], ["O", 0.4333, 0.8732, 0.5716], ["N", 0.083, 0.5611, 0.9108]]}, "structure_after_r2scan": {"lattice_angstrom": [[10.813, 0.023, 0.479], [0.023, 11.34, 0.041], [0.479, 0.041, 11.509]], "sites_fractional": [["O", 0.8533, 0.8991, 0.8584], ["Hf", 0.7068, 0.2148, 0.1324], ["Hf", 0.7219, 0.0507, 0.8243], ["O", 0.036, 0.8872, 0.4893], ["Al", 0.0121, 0.635, 0.0446], ["O", 0.8592, 0.6141, 0.7679], ["O", 0.7647, 0.234, 0.5338], ["Al", 0.969, 0.8635, 0.1822], ["O", 0.7825, 0.3732, 0.9883], ["O", 0.6263, 0.1399, 0.7118], ["Hf", 0.2697, 0.2848, 0.2615], ["O", 0.4, 0.9993, 0.7555], ["N", 0.8886, 0.1477, 0.7473], ["O", 0.076, 0.9138, 0.7218], ["Hf", 0.0483, 0.545, 0.7315], ["Hf", 0.5397, 0.6921, 0.0966], ["O", 0.5136, 0.1047, 0.5031], ["O", 0.5519, 0.2686, 0.0665], ["Hf", 0.1657, 0.9595, 0.3702], ["O", 0.5904, 0.8815, 0.3456], ["O", 0.9096, 0.3829, 0.7925], ["Hf", 0.9246, 0.2391, 0.9012], ["O", 0.0043, 0.6819, 0.6026], ["O", 0.0304, 0.2204, 0.5559], ["N", 0.4037, 0.7493, 0.218], ["O", 0.3684, 0.9472, 0.0435], ["O", 0.7771, 0.1413, 0.9684], ["O", 0.2278, 0.7845, 0.4331], ["O", 0.3036, 0.4896, 0.9285], ["O", 0.4917, 0.2991, 0.6672], ["Hf", 0.2027, 0.2832, 0.5827], ["Hf", 0.2526, 0.655, 0.8826], ["Hf", 0.0697, 0.1512, 0.1048], ["O", 0.0735, 0.3013, 0.9889], ["O", 0.8987, 0.2202, 0.1604], ["O", 0.7128, 0.1374, 0.3127], ["O", 0.053, 0.097, 0.9243], ["Hf", 0.7013, 0.7284, 0.3614], ["O", 0.3009, 0.1729, 0.6749], ["Hf", 0.0251, 0.9211, 0.9218], ["O", 0.6664, 0.6808, 0.6977], ["O", 0.1582, 0.4072, 0.6881], ["O", 0.1252, 0.8599, 0.2281], ["O", 0.6914, 0.6672, 0.2001], ["O", 0.8861, 0.3401, 0.3756], ["Hf", 0.1573, 0.4438, 0.0578], ["Al", 0.9304, 0.3674, 0.223], ["O", 0.1888, 0.0441, 0.5316], ["Hf", 0.4986, 0.708, 0.6412], ["Hf", 0.8711, 0.1556, 0.389], ["Hf", 0.4328, 0.1202, 0.0753], ["O", 0.5379, 0.6918, 0.4572], ["Hf", 0.7572, 0.5092, 0.1157], ["Hf", 0.1458, 0.7869, 0.6019], ["N", 0.3135, 0.4031, 0.1418], ["Hf", 0.5431, 0.0551, 0.3222], ["O", 0.5682, 0.4283, 0.8538], ["O", 0.0925, 0.3195, 0.2115], ["Hf", 0.7391, 0.7604, 0.8424], ["Hf", 0.7409, 0.4747, 0.8469], ["N", 0.8572, 0.0281, 0.5149], ["N", 0.725, 0.3798, 0.2287], ["O", 0.6099, 0.8124, 0.9761], ["O", 0.1714, 0.6401, 0.0883], ["Hf", 0.3624, 0.0209, 0.5847], ["Hf", 0.4116, 0.7966, 0.3845], ["O", 0.0426, 0.0833, 0.3164], ["O", 0.3929, 0.7162, 0.9925], ["Al", 0.5589, 0.4328, 0.625], ["O", 0.4557, 0.5472, 0.6418], ["O", 0.3605, 0.9745, 0.3728], ["Hf", 0.9958, 0.048, 0.6216], ["Al", 0.7267, 0.4084, 0.3861], ["O", 0.2439, 0.1373, 0.1467], ["Al", 0.6028, 0.2171, 0.5684], ["Hf", 0.464, 0.8883, 0.8889], ["Hf", 0.4453, 0.1729, 0.79], ["O", 0.2016, 0.6602, 0.7113], ["O", 0.5402, 0.0649, 0.9155], ["O", 0.425, 0.1768, 0.2595], ["O", 0.7211, 0.4465, 0.6611], ["Hf", 0.2687, 0.7952, 0.1135], ["O", 0.5934, 0.0596, 0.1481], ["O", 0.1813, 0.8271, 0.9399], ["Hf", 0.8264, 0.6075, 0.5881], ["O", 0.9503, 0.7769, 0.0576], ["N", 0.9504, 0.5076, 0.1336], ["O", 0.9869, 0.9891, 0.0956], ["O", 0.863, 0.8452, 0.3051], ["Al", 0.8824, 0.8849, 0.453], ["O", 0.9511, 0.4711, 0.581], ["O", 0.3749, 0.2353, 0.9408], ["O", 0.7563, 0.5601, 0.4261], ["O", 0.4049, 0.7544, 0.7882], ["Hf", 0.8797, 0.3152, 0.6306], ["O", 0.5502, 0.5199, 0.087], ["O", 0.7282, 0.6153, 0.9578], ["Hf", 0.4497, 0.4038, 0.0015], ["O", 0.2663, 0.3284, 0.4289], ["O", 0.7919, 0.7682, 0.508], ["O", 0.598, 0.3668, 0.4828], ["O", 0.6346, 0.8957, 0.7769], ["O", 0.3807, 0.8435, 0.5767], ["N", 0.0719, 0.5758, 0.9035]]}, "run_times": ["r²SCAN and HSE06 on the channel's crystal in our DFT code (8 atoms): 8 s on 16 vCPUs (Intel Xeon).", "melt, quench and vibrations of the glass with PET-MAD, 6 runs (104 atoms): 1,847 to 2,560 s each on 4 vCPUs (AMD EPYC).", "r²SCAN relaxation of the glass in our DFT code, 6 runs (104 atoms): 311 to 890 s each on 16 vCPUs (Intel Xeon).", "levels of the glass in our DFT code, once with HSE06 and twice with dielectric-dependent PBE0, 6 runs (104 atoms): 558 to 690 s each on 16 vCPUs (Intel Xeon).", "melt and quench of the insulator on the channel with PET-MAD, 10 runs (278 atoms): 797 to 2,827 s each on 16 vCPUs (AMD EPYC, Intel Xeon).", "r²SCAN relaxation of the stack in our DFT code, 10 runs (374 atoms): 244 to 750 s each on 16 vCPUs (Intel Xeon)."]}